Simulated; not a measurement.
{"material": "Tl(0001) on TiSi₂(001) (C49 structure)", "family": "metal films on silicides and a germanide", "design": {"metal": "Tl(0001)", "substrate": "C49-TiSi2(001)"}, "interface": "Tl(0001) on TiSi₂(001) (C49 structure)", "metal_structure": "hcp", "model": "A clean film on a clean face, at 0 K. It is strained to a common cell with at least six of its atoms to a layer, and never to a smaller one or a multiple of that, even where the two lattices match, so it usually meets the face at many different sites. The work of adhesion is the work to part them, or twice the metal's surface energy if that is less. The contact angle follows from it by the Young–Dupré equation.", "method": "r²SCAN+rVV10 with PAW at 450 eV, in the DFT code. The learned potential PET-MAD searched for the face's reconstruction and the film's placing, and DFT relaxed the lowest that it found, with the ceramic's lower half held and the film's outer layers rigid. There is no dipole correction. Each material's crystal and surface energy, and an insulator's band edges, were calculated once beforehand, and aren't among this design's timed runs.", "check_against_measurements": {"summary": "No measurement of wetting was found for these crystals, so the values are unchecked. On insulating oxides and halides, the same method's changes were 0.73 J/m² off, against 0.84 for predicting none.", "properties": {}}, "work_of_adhesion_J_per_m2": 0.94, "work_to_part_J_per_m2": 1.18, "work_to_part_before_sides_relax_J_per_m2": 1.26, "work_to_part_by_PET_MAD_J_per_m2": 0.95, "given_back_as_sides_relax_J_per_m2": {"film": 0.06, "ceramic": 0.02}, "contact_angle_degrees": 0, "metal_surface_energy_J_per_m2": 0.47, "ceramic_surface_energy_mean_of_both_faces_J_per_m2": 1.88, "first_layer_above_highest_ceramic_atom_angstrom": 2.51, "first_layer_to_nearest_ceramic_atom": {"Tl–Ti": {"least_angstrom": 2.97, "mean_angstrom": 3.43, "film_atoms": 14, "film_atoms_near_the_least": 8, "near_means_within_angstrom": 0.35}, "Tl–Si": {"least_angstrom": 2.77, "mean_angstrom": 2.99, "film_atoms": 14, "film_atoms_near_the_least": 12, "near_means_within_angstrom": 0.35}}, "in_the_top_angstrom_of_a_cell_of_the_bare_face": "2 Si and 1 Ti", "area_angstrom2": 142.3, "film_principal_strains": [-0.0022, -0.0338], "angle_as_laid_between_film_shortest_in_plane_bond_and_face_shortest_repeat_degrees": 16.4, "k_mesh": [4, 2, 1], "crystals": ["TiSi₂ is indexed in Cmcm, with a = 3.521 Å, b = 13.469 Å, c = 3.562 Å, as DFT relaxed it. It started from the Materials Project's entry mp-1077503, which PET-MAD relaxed first."], "structure_relaxed_by_PET_MAD": {"cell_angstrom": [[-6.07, 3.407, 0.0], [-11.414, -17.035, 0.0], [0.0, 0.0, 31.259]], "elements": ["Ti", "Ti", "Ti", "Ti", "Ti", "Ti", "Si", "Si", "Si", "Si", "Si", "Si", "Si", "Si", "Si", "Si", "Si", "Si", "Ti", "Ti", "Ti", "Ti", "Ti", "Ti", "Si", "Si", "Si", "Si", "Si", "Si", "Si", "Si", "Si", "Si", "Si", "Si", "Ti", "Ti", "Ti", "Ti", "Ti", "Ti", "Si", "Si", "Si", "Si", "Si", "Si", "Si", "Si", "Si", "Si", "Si", "Si", "Ti", "Ti", "Ti", "Ti", "Ti", "Ti", "Si", "Si", "Si", "Si", "Si", "Si", "Si", "Si", "Si", "Si", "Si", "Si", "Ti", "Ti", "Ti", "Ti", "Ti", "Ti", "Si", "Si", "Si", "Si", "Si", "Si", "Si", "Si", "Si", "Si", "Si", "Si", "Ti", "Ti", "Ti", "Ti", "Ti", "Ti", "Si", "Si", "Si", "Si", "Si", "Si", "Si", "Si", "Si", "Si", "Si", "Si", "Tl", "Tl", "Tl", "Tl", "Tl", "Tl", "Tl", "Tl", "Tl", "Tl", "Tl", "Tl", "Tl", "Tl", "Tl", "Tl", "Tl", "Tl", "Tl", "Tl", "Tl", "Tl", "Tl", "Tl", "Tl", "Tl", "Tl", "Tl", "Tl", "Tl", "Tl", "Tl", "Tl", "Tl", "Tl", "Tl", "Tl", "Tl", "Tl", "Tl", "Tl", "Tl", "Tl", "Tl", "Tl", "Tl", "Tl", "Tl", "Tl", "Tl", "Tl", "Tl", "Tl", "Tl", "Tl", "Tl"], "positions_angstrom": [[-11.843, -13.284, 5.693], [-10.952, -9.877, 5.693], [-10.062, -6.47, 5.693], [-9.171, -3.063, 5.693], [-1.319, 0.344, 5.693], [-2.21, -3.063, 5.693], [-16.439, -12.082, 5.5], [-9.478, -12.082, 5.5], [-8.587, -8.675, 5.5], [-7.696, -5.268, 5.5], [-5.915, 1.546, 5.5], [-6.806, -1.861, 5.5], [-13.336, -11.074, 5.622], [-12.446, -7.667, 5.622], [-5.485, -7.667, 5.622], [-4.594, -4.26, 5.622], [-14.227, -14.481, 5.622], [-3.703, -0.853, 5.622], [-15.288, -10.563, 7.372], [-8.327, -10.563, 7.372], [-7.436, -7.156, 7.372], [-6.545, -3.749, 7.372], [-16.178, -13.97, 7.372], [-5.654, -0.342, 7.372], [-10.826, -11.729, 7.392], [-9.936, -8.322, 7.392], [-9.045, -4.915, 7.392], [-8.154, -1.508, 7.392], [-11.717, -15.136, 7.392], [-1.193, -1.508, 7.392], [-13.79, -12.774, 7.321], [-12.9, -9.368, 7.321], [-12.009, -5.961, 7.321], [-5.048, -5.961, 7.321], [-3.267, 0.853, 7.321], [-4.157, -2.554, 7.321], [-11.866, -13.277, 9.174], [-10.975, -9.87, 9.174], [-10.084, -6.463, 9.174], [-9.194, -3.056, 9.174], [-1.342, 0.351, 9.174], [-2.233, -3.056, 9.174], [-16.276, -12.124, 9.174], [-9.315, -12.124, 9.174], [-8.424, -8.717, 9.174], [-7.534, -5.31, 9.174], [-5.752, 1.504, 9.174], [-6.643, -1.903, 9.174], [-13.341, -11.071, 9.174], [-12.45, -7.664, 9.174], [-5.489, -7.664, 9.174], [-4.599, -4.257, 9.174], [-14.232, -14.478, 9.174], [-3.708, -0.85, 9.174], [-15.252, -10.572, 10.935], [-8.292, -10.569, 10.927], [-7.398, -7.164, 10.913], [-6.502, -3.757, 10.919], [-16.144, -13.981, 10.931], [-5.616, -0.356, 10.926], [-10.853, -11.718, 10.96], [-9.974, -8.316, 10.942], [-9.08, -4.902, 10.932], [-8.179, -1.499, 10.942], [-11.744, -15.122, 10.955], [-1.222, -1.507, 10.948], [-13.771, -12.775, 10.944], [-12.884, -9.372, 10.941], [-11.997, -5.961, 10.926], [-5.029, -5.958, 10.923], [-3.251, 0.849, 10.937], [-4.134, -2.558, 10.932], [-11.864, -13.268, 12.755], [-10.977, -9.855, 12.749], [-10.076, -6.454, 12.693], [-9.173, -3.059, 12.695], [-1.336, 0.338, 12.712], [-2.214, -3.076, 12.72], [-16.286, -12.13, 12.736], [-9.304, -12.112, 12.73], [-8.433, -8.69, 12.71], [-7.532, -5.309, 12.692], [-5.773, 1.492, 12.736], [-6.648, -1.91, 12.722], [-13.36, -11.063, 12.791], [-12.463, -7.647, 12.762], [-5.491, -7.644, 12.736], [-4.593, -4.259, 12.75], [-14.243, -14.472, 12.762], [-3.712, -0.868, 12.756], [-15.308, -10.553, 14.459], [-8.306, -10.499, 14.438], [-7.402, -7.134, 14.426], [-6.523, -3.791, 14.421], [-16.165, -13.998, 14.454], [-5.613, -0.382, 14.451], [-10.665, -11.72, 14.616], [-9.817, -8.253, 14.598], [-8.96, -4.94, 14.545], [-8.028, -1.575, 14.622], [-11.645, -15.235, 14.609], [-1.09, -1.564, 14.643], [-13.819, -12.779, 14.491], [-12.967, -9.326, 14.464], [-11.989, -5.929, 14.424], [-4.991, -5.972, 14.437], [-3.241, 0.838, 14.452], [-4.133, -2.582, 14.472], [-14.898, -1.236, 17.3], [-11.905, -2.959, 17.156], [-11.692, -6.453, 17.164], [-14.694, -4.738, 17.246], [-14.587, -8.264, 17.197], [-14.473, -11.559, 17.217], [-17.501, -6.424, 16.853], [-17.665, -9.837, 16.897], [-17.545, -13.156, 17.257], [-17.669, -16.435, 17.258], [-20.564, -11.467, 17.09], [-20.626, -14.725, 16.909], [-9.318, -1.049, 17.083], [-12.218, 0.711, 17.182], [-13.33, 1.708, 20.132], [-10.268, 0.041, 20.108], [-10.155, -3.408, 20.153], [-13.136, -1.731, 20.157], [-13.005, -5.215, 20.172], [-12.901, -8.596, 20.112], [-16.02, -3.466, 20.15], [-15.968, -6.867, 20.087], [-15.919, -10.224, 20.085], [-15.789, -13.629, 20.171], [-18.92, -8.529, 20.09], [-18.85, -11.915, 20.086], [-18.76, -15.319, 20.121], [-21.767, -13.621, 20.071], [-14.255, -0.166, 23.001], [-11.22, -1.869, 23.001], [-11.116, -5.276, 23.001], [-14.152, -3.573, 23.001], [-14.048, -6.98, 23.001], [-13.944, -10.387, 23.001], [-17.083, -5.276, 23.001], [-16.979, -8.683, 23.001], [-16.876, -12.09, 23.001], [-16.772, -15.497, 23.001], [-19.91, -10.387, 23.001], [-19.807, -13.794, 23.001], [-8.289, -0.166, 23.001], [-11.324, 1.538, 23.001], [-13.313, 1.538, 25.76], [-10.278, -0.166, 25.76], [-10.174, -3.573, 25.76], [-13.209, -1.869, 25.76], [-13.105, -5.276, 25.76], [-13.002, -8.683, 25.76], [-16.14, -3.573, 25.76], [-16.037, -6.98, 25.76], [-15.933, -10.387, 25.76], [-15.829, -13.794, 25.76], [-18.968, -8.683, 25.76], [-18.864, -12.09, 25.76], [-18.761, -15.497, 25.76], [-21.796, -13.794, 25.76]]}, "structure_relaxed_by_DFT": {"cell_angstrom": [[-6.07, 3.407, 0.0], [-11.414, -17.035, 0.0], [0.0, 0.0, 31.259]], "elements": ["Ti", "Ti", "Ti", "Ti", "Ti", "Ti", "Si", "Si", "Si", "Si", "Si", "Si", "Si", "Si", "Si", "Si", "Si", "Si", "Ti", "Ti", "Ti", "Ti", "Ti", "Ti", "Si", "Si", "Si", "Si", "Si", "Si", "Si", "Si", "Si", "Si", "Si", "Si", "Ti", "Ti", "Ti", "Ti", "Ti", "Ti", "Si", "Si", "Si", "Si", "Si", "Si", "Si", "Si", "Si", "Si", "Si", "Si", "Ti", "Ti", "Ti", "Ti", "Ti", "Ti", "Si", "Si", "Si", "Si", "Si", "Si", "Si", "Si", "Si", "Si", "Si", "Si", "Ti", "Ti", "Ti", "Ti", "Ti", "Ti", "Si", "Si", "Si", "Si", "Si", "Si", "Si", "Si", "Si", "Si", "Si", "Si", "Ti", "Ti", "Ti", "Ti", "Ti", "Ti", "Si", "Si", "Si", "Si", "Si", "Si", "Si", "Si", "Si", "Si", "Si", "Si", "Tl", "Tl", "Tl", "Tl", "Tl", "Tl", "Tl", "Tl", "Tl", "Tl", "Tl", "Tl", "Tl", "Tl", "Tl", "Tl", "Tl", "Tl", "Tl", "Tl", "Tl", "Tl", "Tl", "Tl", "Tl", "Tl", "Tl", "Tl", "Tl", "Tl", "Tl", "Tl", "Tl", "Tl", "Tl", "Tl", "Tl", "Tl", "Tl", "Tl", "Tl", "Tl", "Tl", "Tl", "Tl", "Tl", "Tl", "Tl", "Tl", "Tl", "Tl", "Tl", "Tl", "Tl", "Tl", "Tl"], "positions_angstrom": [[-11.843, -13.284, 5.693], [-10.952, -9.877, 5.693], [-10.062, -6.47, 5.693], [-9.171, -3.063, 5.693], [-1.319, 0.344, 5.693], [-2.21, -3.063, 5.693], [-16.439, -12.082, 5.5], [-9.478, -12.082, 5.5], [-8.587, -8.675, 5.5], [-7.696, -5.268, 5.5], [-5.915, 1.546, 5.5], [-6.806, -1.861, 5.5], [-13.336, -11.074, 5.622], [-12.446, -7.667, 5.622], [-5.485, -7.667, 5.622], [-4.594, -4.26, 5.622], [-14.227, -14.481, 5.622], [-3.703, -0.853, 5.622], [-15.288, -10.563, 7.372], [-8.327, -10.563, 7.372], [-7.436, -7.156, 7.372], [-6.545, -3.749, 7.372], [-16.178, -13.97, 7.372], [-5.654, -0.342, 7.372], [-10.826, -11.729, 7.392], [-9.936, -8.322, 7.392], [-9.045, -4.915, 7.392], [-8.154, -1.508, 7.392], [-11.717, -15.136, 7.392], [-1.193, -1.508, 7.392], [-13.79, -12.774, 7.321], [-12.9, -9.368, 7.321], [-12.009, -5.961, 7.321], [-5.048, -5.961, 7.321], [-3.267, 0.853, 7.321], [-4.157, -2.554, 7.321], [-11.866, -13.277, 9.174], [-10.975, -9.87, 9.174], [-10.084, -6.463, 9.174], [-9.194, -3.056, 9.174], [-1.342, 0.351, 9.174], [-2.233, -3.056, 9.174], [-16.276, -12.124, 9.174], [-9.315, -12.124, 9.174], [-8.424, -8.717, 9.174], [-7.534, -5.31, 9.174], [-5.752, 1.504, 9.174], [-6.643, -1.903, 9.174], [-13.341, -11.071, 9.174], [-12.45, -7.664, 9.174], [-5.489, -7.664, 9.174], [-4.599, -4.257, 9.174], [-14.232, -14.478, 9.174], [-3.708, -0.85, 9.174], [-15.259, -10.571, 10.966], [-8.299, -10.57, 10.957], [-7.407, -7.162, 10.946], [-6.513, -3.757, 10.948], [-16.149, -13.978, 10.966], [-5.621, -0.352, 10.957], [-10.846, -11.726, 10.968], [-9.956, -8.318, 10.956], [-9.06, -4.909, 10.949], [-8.165, -1.505, 10.952], [-11.728, -15.133, 10.97], [-1.203, -1.508, 10.961], [-13.767, -12.78, 10.965], [-12.878, -9.377, 10.958], [-11.99, -5.966, 10.944], [-5.024, -5.963, 10.944], [-3.243, 0.847, 10.96], [-4.131, -2.559, 10.949], [-11.842, -13.282, 12.779], [-10.95, -9.869, 12.769], [-10.056, -6.462, 12.731], [-9.152, -3.065, 12.73], [-1.314, 0.331, 12.756], [-2.191, -3.083, 12.737], [-16.293, -12.127, 12.767], [-9.323, -12.12, 12.746], [-8.437, -8.696, 12.731], [-7.542, -5.304, 12.727], [-5.78, 1.494, 12.765], [-6.656, -1.91, 12.741], [-13.338, -11.076, 12.822], [-12.438, -7.661, 12.788], [-5.476, -7.66, 12.768], [-4.577, -4.261, 12.774], [-14.231, -14.483, 12.802], [-3.693, -0.874, 12.785], [-15.298, -10.558, 14.48], [-8.32, -10.527, 14.434], [-7.409, -7.14, 14.439], [-6.517, -3.777, 14.44], [-16.174, -13.998, 14.485], [-5.617, -0.386, 14.465], [-10.698, -11.739, 14.626], [-9.83, -8.29, 14.596], [-8.969, -4.929, 14.564], [-8.048, -1.554, 14.624], [-11.646, -15.199, 14.624], [-1.126, -1.582, 14.643], [-13.806, -12.782, 14.523], [-12.941, -9.34, 14.496], [-12.003, -5.943, 14.455], [-5.004, -5.974, 14.453], [-3.252, 0.828, 14.49], [-4.116, -2.587, 14.495], [-14.902, -1.169, 17.31], [-11.936, -2.928, 17.168], [-11.6, -6.444, 17.177], [-14.614, -4.715, 17.218], [-14.583, -8.149, 17.21], [-14.474, -11.477, 17.258], [-17.512, -6.393, 16.901], [-17.631, -9.846, 16.996], [-17.572, -13.18, 17.248], [-17.663, -16.457, 17.268], [-20.584, -11.424, 17.125], [-20.652, -14.725, 16.969], [-9.323, -1.061, 17.124], [-12.256, 0.712, 17.183], [-13.397, 1.696, 20.074], [-10.33, 0.017, 20.073], [-10.183, -3.412, 20.134], [-13.182, -1.752, 20.123], [-12.982, -5.249, 20.115], [-12.927, -8.641, 20.05], [-16.036, -3.503, 20.12], [-16.001, -6.884, 20.071], [-15.926, -10.276, 20.106], [-15.746, -13.694, 20.126], [-18.901, -8.572, 20.066], [-18.802, -11.962, 20.083], [-18.76, -15.358, 20.089], [-21.748, -13.681, 20.034], [-14.253, -0.149, 22.917], [-11.218, -1.852, 22.917], [-11.114, -5.259, 22.917], [-14.149, -3.556, 22.917], [-14.045, -6.963, 22.917], [-13.942, -10.37, 22.917], [-17.08, -5.259, 22.917], [-16.977, -8.666, 22.917], [-16.873, -12.073, 22.917], [-16.769, -15.48, 22.917], [-19.908, -10.37, 22.917], [-19.804, -13.777, 22.917], [-8.286, -0.149, 22.917], [-11.321, 1.554, 22.917], [-13.31, 1.554, 25.675], [-10.275, -0.149, 25.675], [-10.171, -3.556, 25.675], [-13.206, -1.852, 25.675], [-13.103, -5.259, 25.675], [-12.999, -8.666, 25.675], [-16.138, -3.556, 25.675], [-16.034, -6.963, 25.675], [-15.93, -10.37, 25.675], [-15.827, -13.777, 25.675], [-18.966, -8.666, 25.675], [-18.862, -12.073, 25.675], [-18.758, -15.48, 25.675], [-21.793, -13.777, 25.675]]}, "work_of_adhesion_is_capped": "The calculated work to part is larger than the metal's own work of cohesion, so the work of adhesion is the latter. The work to part is the interface's, and a margin of under about 0.1 J/m² doesn't settle which would break first.", "run_times": ["search of a film's placings with PET-MAD (164 atoms): 133 s on 16 vCPUs (AMD EPYC).", "r²SCAN+rVV10 relaxation of a slab, 5 runs (56 to 164 atoms): 67 to 963 s each on 16 vCPUs (AMD EPYC, Intel Xeon)."]}